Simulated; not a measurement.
{"formula": "Pu3SnC", "space_group": "Pm-3m", "property": "Mössbauer parameters", "of": {"nucleus": "119Sn"}, "method": {"name": "r²SCAN", "program": "dft", "known_error": "In our tests its isomer shifts missed 27 measured ones by 0.12 mm/s on average, and its splittings were typically a quarter off, and too large for tin(II)."}, "notes": ["The parameters are for atoms at rest. Velocities are for the γ ray of 23.87 keV.", "The hyperfine field rests on the calculated magnetic order, leaves out its orbital and dipolar parts, and isn't given as a value. At Sb in Pd₂MnSb it was 15% too large (Phys. Rev. C 13, OSTI 7362589).", "The isomer shift is against CaSnO₃ or SnO₂, from the density at the nucleus by a straight line that is fitted to the measured shifts of 27 sites. How well it ranks similar crystals hasn't been tested.", "The values leave out spin–orbit coupling.", "The remaining notes are on the crystal's structure and ground state.", "A partly filled 5f shell has several states in r²SCAN, and a calculation can end in one that is up to 0.1 eV per atom above the lowest, with another gap and another ranking of the magnetic orders. In our tests, r²SCAN's volumes for metals with moments on plutonium ran from 6% too small to 10% too large.", "The ground state's moments on plutonium are the spins alone, without the orbital moments that spin–orbit coupling brings. The real moments on plutonium, and their order, may be quite different, and in many such metals they vanish.", "DFT can miss strong correlation in the 5f bands of plutonium, so the real states at the Fermi level may be quite different.", "r²SCAN can give a metal moments that are too large, or that the real one lacks, and can choose the wrong order."], "caution": "The crystal's structure or ground state is in some doubt; see the notes after the results.", "values": {"sites": {"Sn": {"isomer_shift_mm_per_s": 1.69, "quadrupole_splitting_mm_per_s": 0, "contact_hyperfine_field_T": null}}}, "structure": {"cell": {"a": 4.914}, "sites": [["Pu", "3c", 0, 0.5, 0.5], ["Sn", "1a", 0, 0, 0], ["C", "1b", 0.5, 0.5, 0.5]], "relaxed_in": "r²SCAN", "starting_structure": "a calculated one from the Open Quantum Materials Database"}, "ground_state": {"method": "r²SCAN", "program": "dft", "energy_above_hull_meV_per_atom": 0, "magnetic_order": "ferromagnetic"}, "notes_on_the_results": {"notes": ["At Sn the calculation gives a contact hyperfine field of −54.4 T, counted as positive along the crystal's net spin moment.", "By Löwdin's projections, Sn's valence shell holds 1.15 s and 2.70 p electrons. These counts move charge from anions to cations, so they compare only between sites with like neighbours, and to about 0.03 electron. In a few test crystals an s electron was worth about +3.6 mm/s of shift, and a p electron −0.4.", "The remaining notes are on the crystal's structure and ground state.", "Spin–orbit coupling takes the ground state's density of states at the Fermi level from 1.11 to 1.40 per eV per atom. So large a change may come from a sharp peak, and is then unreliable."]}, "run_times": {"this_property": ["r²SCAN single point with electric field gradients, 2 runs (5 atoms, spin-polarised): 73 s (1,458 k-points) and 3.2 min (3,456 k-points) on 4 vCPUs (Intel Xeon).", "r²SCAN single point (5 atoms, 686 k-points, spin-polarised): 43 s on 4 vCPUs (Intel Xeon).", "Together these used 21 vCPU-minutes."]}}